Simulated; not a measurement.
{"formula": "Y3PtIn3Sn2", "space_group": "P-62m", "property": "relaxed structure and formation energy", "method": {"name": "r²SCAN", "program": "dft", "known_error": "On alloys and other crystals with few anions or none in our tests, it missed measured formation enthalpies by 0.05 eV per atom and volumes by 1.5% on average. Its competing phases and elements may have used any of our builds. Put on one zero, their energies agreed within 0.13 meV per atom in nine of ten, but about one magnetic run in fifty ended in another state."}, "notes": ["A learned potential took the relaxation's first steps, and DFT finished it. No distortion of lower symmetry was looked for, except any that an order of spins or orbitals brings, so the crystal may be unstable against one.", "The values with spin–orbit coupling rest on a further run, with no atom moved. All the others leave it out.", "The hull is built from a list of measured and predicted phases of these elements, in the same method. Most of those were relaxed by a learned potential and then loosely by DFT, which in a few left the potential's cell as it was.", "In our tests the cohesive energies of 22 transition metals missed by 0.4 eV per atom on average, and a compound carries its elements' errors in proportion.", "The states at the Fermi level are averaged over about 0.1 eV.", "Our list of phases has no other structure of this formula, so none was compared.", "r²SCAN puts grey tin, the reference for Sn, about 0.1 eV per atom too far below white tin, the metal (against the real difference in Mehl et al., arXiv:2010.07168). So a metal's formation energy can be about 0.1 eV too high for each Sn atom, as our fit to measured intermetallics also finds, with a wide scatter. That changes its energy above the hull only where elemental Sn is a competing phase."], "values": {"formation_energy_eV_per_atom": -0.794, "energy_above_hull_meV_per_atom": 24, "cohesive_energy_eV_per_atom": 4.32, "band_gap_eV": 0.0, "states_at_fermi_level_per_eV_per_atom": 0.49, "unenhanced_sommerfeld_coefficient_mJ_per_K2_per_mol_of_atoms": 1.16, "density_g_per_cm3": 7.9, "volume_Å3_per_atom": 24.38, "magnetic_order": "none", "formation_energy_with_spin_orbit_eV_per_atom": -0.793, "band_gap_with_spin_orbit_eV": 0.0, "states_at_fermi_level_with_spin_orbit_per_eV_per_atom": 0.49, "dimensions_of_bonding": 3, "is_polar": false, "nearest_neighbours_Å": {"Pt–In": 2.84, "In–Sn": 2.97, "Y–Pt": 2.97}, "neighbours": {"Y": "1 Pt at 2.97 Å, 4 Sn at 3.21 Å and 6 In (4 at 3.40 and 2 at 3.58 Å)", "Pt": "6 In at 2.84 Å and 3 Y at 2.97 Å", "In": "2 Pt at 2.84 Å, 2 Sn at 2.97 Å, 2 In at 3.10 Å and 6 Y (4 at 3.40 and 2 at 3.58 Å) [distorted cuboctahedron]", "Sn": "3 In at 2.97 Å and 6 Y at 3.21 Å"}, "lowest_mixture_of_other_formulas": [{"formula": "YIn3", "space_group": "Pm-3m", "share_of_atoms": 0.444, "formation_energy_eV_per_atom": -0.528, "structure_is_from": "the Materials Project"}, {"formula": "YPtSn", "space_group": "P-62m", "share_of_atoms": 0.333, "formation_energy_eV_per_atom": -1.183, "structure_is_by_analogy": true}, {"formula": "YSn", "space_group": "Cmcm", "share_of_atoms": 0.222, "formation_energy_eV_per_atom": -0.853, "structure_is_by_analogy": true}], "energy_above_that_mixture_meV_per_atom": 24}, "structure": {"cell": {"a": 7.586, "c": 4.404}, "sites": [["Y", "3f", 0.392, 0, 0], ["Pt", "1a", 0, 0, 0], ["In", "3g", 0.7641, 0, 0.5], ["Sn", "2d", "1/3", "2/3", 0.5]], "relaxed_in": "r²SCAN", "before_relaxation": {"source": "a calculated one from the Alexandria database", "space_group": "P-62m", "cell": {"a": 7.641, "c": 4.408}, "sites": [["Y", "3f", 0.392, 0, 0], ["Pt", "1a", 0, 0, 0], ["In", "3g", 0.7628, 0, 0.5], ["Sn", "2d", "1/3", "2/3", 0.5]]}}, "notes_on_the_results": {"notes": ["The formation energy is relative to hcp Y (ferromagnetic in r²SCAN, unlike the real metal; the moments lower that metal by about 40 meV per Y atom), fcc Pt, tetragonal In and grey Sn.", "No lower state came from starting with parallel spins."]}, "run_times": {"relaxation_and_ground_state": ["The learned potential PET-MAD, first guess at the structure, which DFT may not use (9 atoms): 11 s on 4 vCPUs (AMD EPYC).", "r²SCAN single point, 5 runs (9 atoms): from 10 s (200 k-points, light settings) to 21 s (200 k-points, spin-polarised, light settings) on 4 vCPUs (AMD EPYC), summing to 85 s.", "r²SCAN relaxation (9 atoms, 225 k-points, 5 steps): 21 s on 4 vCPUs (AMD EPYC).", "r²SCAN single point with band energies (9 atoms, 243 k-points, bands at 116 k-points): 12 s on 16 vCPUs (AMD EPYC).", "r²SCAN single point with density of states (9 atoms, 112 k-points, 896-point k-mesh for the density of states): 16 s on 4 vCPUs (AMD EPYC).", "r²SCAN+SOC single point with density of states (9 atoms, 112 k-points, 896-point k-mesh for the density of states): 19 s on 16 vCPUs (AMD EPYC).", "Together these used 17 vCPU-minutes."]}}